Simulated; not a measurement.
{"formula": "C14H6AgN7O3", "space_group": "Cm", "property": "Seebeck coefficient against doping and temperature", "of": {"carriers": "holes"}, "method": {"name": "Boltzmann equation at a constant relaxation time, on r²SCAN's bands with spin–orbit coupling and without rVV10", "program": "The DFT code and BoltzTraP2 26.3.1", "known_error": "In our only tests with gaps over 1 eV in r²SCAN, on three oxides and TiCoSb, whose gaps reach 2.2 eV, it fell short of all 14 measured coefficients, typically by a third. Our checks add no k-points between the lines that a note describes, so a value can occasionally be off by several times what they show, above all where many bands cross near an edge, as in a supercell."}, "notes": ["Each mass is that of one parabolic band with as many holes and the same conductivity or Seebeck coefficient.", "While one sign of carrier conducts, the coefficient depends on how the relaxation time changes with energy, and not on its length. The second set of values has scattering in proportion to the density of states, which in doped crystals missed measurements by more, nearly always falling short, and sometimes had the wrong sign.", "The highest power factor is sought among the dopings of 10¹⁷ to 10²¹ per cm³ that give the coefficient the carriers' own sign, and leave the Fermi level within 0.5 eV of the gap.", "Doping only moves the Fermi level in the static crystal's bands, which is crude at 10²¹ per cm³. Phonon drag and polarons are left out, and whether the crystal can be so doped or so heated isn't calculated.", "The remaining notes are on the crystal's structure and ground state.", "r²SCAN+rVV10 puts Cu's and Ag's filled d levels too high, so such a compound's gap is typically 0.6 to 1.1 eV too narrow, and can close."], "caution": "Some of these results are doubtful; see the notes after them.", "structure": {"cell": {"a": 7.266, "b": 24.226, "c": 5.238, "beta": 127.97}, "sites": [["Ag", "2a", 0.0185, 0, -0.0064], ["C", "4b", 0.0738, 0.1332, 0.6263], ["C", "4b", 0.1106, 0.0889, 0.4927], ["C", "4b", 0.2311, 0.1426, 0.9651], ["C", "4b", 0.2347, 0.3433, 0.0882], ["C", "4b", 0.2828, 0.3892, 0.9803], ["C", "4b", 0.3379, 0.2865, 0.5468], ["C", "4b", 0.3812, 0.3319, 0.4183], ["O", "2a", 0.3621, 0, 0.0304], ["O", "2a", 0.5057, 0, 0.5379], ["O", "2a", 0.7374, 0, 0.4057], ["N", "2a", 0.5358, 0, 0.3277], ["N", "4b", 0.3043, 0.2507, 0.659], ["N", "4b", 0.3605, 0.1495, 0.2419], ["N", "4b", 0.4667, 0.4221, 0.1768], ["H", "4b", 0.0866, 0.3172, 0.919], ["H", "4b", 0.1692, 0.3998, 0.7254], ["H", "4b", 0.2589, 0.0616, 0.6458]], "relaxed_in": "r²SCAN+rVV10", "starting_structure": "a measured one from the Crystallography Open Database"}, "values": {"net_doping_per_cm3": [1e+18, 1e+19, 1e+20, 1e+21], "seebeck_coefficient_microvolt_per_K": {"300 K": [688, 490, 290, 74], "600 K": [715, 516, 316, 101], "900 K": [722, 527, 327, 113]}, "seebeck_coefficient_with_scattering_by_density_of_states_microvolt_per_K": {"300 K": [728, 529, 329, 106], "600 K": [745, 546, 346, 123], "900 K": [743, 546, 346, 125]}, "seebeck_coefficient_by_axis_microvolt_per_K": {"best conducting": {"300 K": [688, 490, 290, 74], "600 K": [715, 516, 316, 101], "900 K": [723, 527, 327, 113]}, "second": {"300 K": [656, 457, 259, 66], "600 K": [715, 517, 318, 132], "900 K": [621, 570, 375, 192]}, "third": {"300 K": [null, null, null, null], "600 K": [null, null, null, null], "900 K": [-483, null, null, 386]}}, "conductivity_over_relaxation_time_1e18_per_ohm_m_s": {"300 K": [0.011, 0.11, 1.1, 10], "600 K": [0.01, 0.1, 1.0, 9.7], "900 K": [0.0094, 0.093, 0.93, 8.4]}, "conductivity_over_relaxation_time_by_axis_1e18_per_ohm_m_s": {"best conducting": {"300 K": [0.032, 0.32, 3.2, 31], "600 K": [0.031, 0.31, 3.1, 29], "900 K": [0.028, 0.28, 2.8, 25]}, "second": {"300 K": [0.00013, 0.0013, 0.013, 0.094], "600 K": [0.00011, 0.0011, 0.011, 0.097], "900 K": [0.00012, 0.0011, 0.011, 0.11]}, "third": {"300 K": [null, null, null, null], "600 K": [null, null, null, null], "900 K": [2.4e-06, null, null, 0.0013]}}, "undoped_seebeck_coefficient_microvolt_per_K": {"900 K": 329}, "undoped_seebeck_coefficient_with_scattering_by_density_of_states_microvolt_per_K": {"900 K": 706}, "undoped_seebeck_coefficient_by_axis_microvolt_per_K": {"best conducting": {"900 K": 421}, "second": {"900 K": -905}, "third": {"900 K": -995}}, "undoped_conductivity_over_relaxation_time_1e18_per_ohm_m_s": {"900 K": 0.00084}, "undoped_conductivity_over_relaxation_time_by_axis_1e18_per_ohm_m_s": {"best conducting": {"900 K": 0.0024}, "second": {"900 K": 0.00015}, "third": {"900 K": 2.7e-05}}, "undoped_carriers_of_each_sign_per_cm3": {"900 K": 6.1e+16}, "fermi_level_below_the_valence_band_top_eV": {"300 K": [-0.16, -0.1, -0.04, 0.06], "600 K": [-0.35, -0.23, -0.11, 0.06], "900 K": [-0.55, -0.37, -0.19, 0.04]}, "conductivity_mass_in_electron_masses": {"300 K": [2.6, 2.6, 2.6, 2.7], "600 K": [2.7, 2.7, 2.8, 2.9], "900 K": [3.0, 3.0, 3.0, 3.4]}, "seebeck_mass_in_electron_masses": {"300 K": [4.5, 4.5, 4.3, 2.6], "600 K": [2.8, 2.8, 2.7, 1.8], "900 K": [2.0, 2.0, 2.0, 1.4]}, "highest_power_factor_over_relaxation_time_1e10_W_per_m_K2_s": {"300 K": 12, "600 K": 15, "900 K": 15}, "doping_at_that_power_factor_per_cm3": {"300 K": 3e+20, "600 K": 4e+20, "900 K": 4e+20}, "seebeck_coefficient_at_that_power_factor_microvolt_per_K": {"300 K": 186, "600 K": 192, "900 K": 196}, "gap_of_these_bands_eV": 1.56}, "ground_state": {"method": "r²SCAN+rVV10", "program": "dft", "energy_above_hull_meV_per_atom": 475, "magnetic_order": "none"}, "notes_on_the_results": {"notes": ["The bands have a gap of 1.56 eV, against a gap of 1.58 eV without spin–orbit coupling.", "The sums count the calculated bands' states within 1.2 eV of the band edges, with BoltzTraP2's limit on the Fermi function's argument (fd._FD_XMAX) set to 60. For the second set, our script finds the mean squared velocity at each energy in bins of 0.005 meV, on up to eight randomly shifted k-meshes.", "BoltzTraP2 interpolated the bands from 685 k-points that symmetry leaves distinct, and misses further points near the edges by about 1 meV. The crystal's lattice planes lie up to 12.1 Å apart, so each k-point near a band edge was put on a line of 16 across the zone, at right angles to those planes. As a check, the sums were repeated with lines of half as many, and with a Fourier series that is smoother from one line to the next, each time with other random shifts. That changes the given tables of Seebeck coefficients and conductivities by 5% or less, with a coefficient's size taken as at least 86 μV/K and at most 500. Any that it changes by over 5%, or doesn't give, is null, as is an axis's coefficient wherever its conductivity is. So is any mass or power factor that rests on one, or itself changes by over 10%, or whose best doping isn't settled.", "The undoped values hang on the gap, and the coefficient above all on the assumption that electrons and holes have the same relaxation time. At 900 K they hold only for a perfect crystal, since a real one's defects can outnumber so few carriers. At 300 and 600 K so few carriers cross the gap that they aren't given.", "The values without an axis are for grains of all orientations side by side. In so low a symmetry the axes are the conductivity's principal ones, which are found anew at each doping and temperature. It can conduct under 5% as well along the second and along the third as it does at best, so the coefficient there is of little use.", "The remaining notes are on the crystal's structure and ground state.", "Its volume ends 5% smaller than in the measured structure from which it began. The calculation leaves out thermal and zero-point expansion."]}, "run_times": {"this_property": ["r²SCAN single point (31 atoms, 30 k-points): 28 s on 4 vCPUs (AMD EPYC).", "r²SCAN single point (31 atoms, 112 k-points): 20 s on 16 vCPUs (AMD EPYC).", "r²SCAN single point with band energies, 3 runs (31 atoms, 30 k-points): from 11 s (bands at 17 k-points) to 21 s (bands at 93 k-points) on 16 vCPUs (AMD EPYC), summing to 52 s.", "r²SCAN+SOC single point with band energies, 2 runs (31 atoms, 30 k-points): 51 s (bands at 43 k-points) and 1.7 min (bands at 165 k-points) on 16 vCPUs (AMD EPYC).", "r²SCAN+SOC single point with band energies, 3 runs (31 atoms, 30 k-points): from 3.3 min (bands at 175 k-points) to 8.2 min (bands at 174 k-points) on 16 vCPUs (Intel Xeon), summing to 17 min.", "BoltzTraP2, band interpolation and Boltzmann transport, 3 runs (31 atoms, 16 bands): from 17 s (381 irreducible k-points) to 29 s (685 irreducible k-points) on 4 vCPUs (AMD EPYC), summing to 74 s.", "Together these used 5.6 vCPU-hours."]}}